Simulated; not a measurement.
{"formula": "Cr2Ti3Nb(PO4)6", "space_group": "P1", "property": "electric field gradients and quadrupole couplings", "method": {"name": "r²SCAN+U (U = 1 eV on Cr and 1.4 eV on Ti)", "program": "dft", "known_error": "In our tests on 74 crystals, none a known magnet or with a U, 83 quadrupole couplings lay typically 10% from the measured ones, but small ones can be far off, and in four salts with nearly degenerate d orbitals Fe's Mössbauer splittings were mostly 1.6 to 3 times too large."}, "notes": ["The gradients are for atoms at rest. Vzz is the tensor's principal value of largest size. A coupling is the size of eQVzz/h, for the isotope's tabulated quadrupole moment Q (Stone, IAEA, INDC(NDS)-0833, 2021). A site's number counts its element's sites in the structure's order.", "The gradients are those of the magnetic state, whose order, uneven filling of the orbitals or slight distortion can give a site a gradient or an asymmetry that the structure's symmetry forbids. Where it makes a site's atoms differ, the largest is given. An NQR line leaves out the hyperfine field of that order, which would split it.", "The remaining notes are on the crystal's structure and ground state.", "In our tests on oxides, the gap in r²SCAN with a U missed measured ones by 0.5 eV on average, and was about as often too wide as too narrow.", "r²SCAN+U can choose the wrong magnetic order, or give one to a crystal that really has none.", "With a U, an order of the d orbitals can distort a crystal far more than it really does."], "caution": "The crystal's structure or ground state is in some doubt; see the notes after the results.", "structure": {"cell": {"a": 8.477, "b": 8.494, "c": 8.724, "alpha": 118.39, "beta": 91.78, "gamma": 118.54}, "sites": [["Cr", "1a", 0, 0, 0], ["Cr", "1a", 0.4984, 0.0053, 0.509], ["Ti", "1a", 0.1442, 0.7123, 0.8586], ["Ti", "1a", 0.3556, 0.2862, 0.6426], ["Ti", "1a", 0.8619, 0.2856, 0.1423], ["Nb", "1a", 0.646, 0.7093, 0.3548], ["P", "1a", 0.0518, 0.7917, 0.2478], ["P", "1a", 0.2551, 0.5136, 0.4646], ["P", "1a", 0.4501, 0.2036, 0.961], ["P", "1a", 0.5522, 0.7884, 0.0328], ["P", "1a", 0.7532, 0.4785, 0.5363], ["P", "1a", 0.956, 0.2035, 0.7486], ["O", "1a", 0.0083, 0.5714, 0.1792], ["O", "1a", 0.0518, 0.8313, 0.0933], ["O", "1a", 0.0988, 0.3441, 0.2753], ["O", "1a", 0.1056, 0.1733, 0.6762], ["O", "1a", 0.2026, 0.6363, 0.6206], ["O", "1a", 0.2422, 0.9646, 0.4089], ["O", "1a", 0.2558, 0.0399, 0.9535], ["O", "1a", 0.3311, 0.401, 0.5011], ["O", "1a", 0.3943, 0.8203, 0.0081], ["O", "1a", 0.4168, 0.6912, 0.4395], ["O", "1a", 0.4338, 0.1821, 0.777], ["O", "1a", 0.5026, 0.4307, 0.1236], ["O", "1a", 0.5093, 0.5723, 0.883], ["O", "1a", 0.5784, 0.8166, 0.2248], ["O", "1a", 0.5911, 0.3071, 0.5561], ["O", "1a", 0.6077, 0.1793, 0.0034], ["O", "1a", 0.6831, 0.5949, 0.486], ["O", "1a", 0.7483, 0.9655, 0.0531], ["O", "1a", 0.7562, 0.0226, 0.5861], ["O", "1a", 0.8125, 0.367, 0.3814], ["O", "1a", 0.8896, 0.807, 0.3205], ["O", "1a", 0.9093, 0.6606, 0.7232], ["O", "1a", 0.9428, 0.1655, 0.9059], ["O", "1a", 0.9866, 0.4167, 0.8071]], "relaxed_in": "r²SCAN+U (U = 1 eV on Cr and 1.4 eV on Ti)", "starting_structure": "a calculated one from the Materials Project"}, "values": {"sites": {"Cr1": {"Vzz_1e21_V_per_m2": -8.43, "asymmetry": 0.47, "isotope": "53Cr", "quadrupole_coupling_size_MHz": 30.6, "highest_NQR_line_MHz": 15.9}, "Cr2": {"Vzz_1e21_V_per_m2": -8.26, "asymmetry": 0.46, "isotope": "53Cr", "quadrupole_coupling_size_MHz": 30.0, "highest_NQR_line_MHz": 15.5}, "Ti1": {"Vzz_1e21_V_per_m2": -7.32, "asymmetry": 0.6, "isotope": "49Ti", "quadrupole_coupling_size_MHz": 43.7, "highest_NQR_line_MHz": 9.01}, "Ti2": {"Vzz_1e21_V_per_m2": -8.03, "asymmetry": 0.37, "isotope": "49Ti", "quadrupole_coupling_size_MHz": 48.0, "highest_NQR_line_MHz": 10.1}, "Ti3": {"Vzz_1e21_V_per_m2": -7.64, "asymmetry": 0.2, "isotope": "49Ti", "quadrupole_coupling_size_MHz": 45.6, "highest_NQR_line_MHz": 9.73}, "Nb": {"Vzz_1e21_V_per_m2": -6.29, "asymmetry": 0.75, "Vzz_axis": "towards a neighbouring O", "isotope": "93Nb", "quadrupole_coupling_size_MHz": 48.6, "highest_NQR_line_MHz": 7.72}, "P1": {"Vzz_1e21_V_per_m2": 3.39, "asymmetry": 0.45}, "P2": {"Vzz_1e21_V_per_m2": 3.74, "asymmetry": 0.38}, "P3": {"Vzz_1e21_V_per_m2": 3.6, "asymmetry": 0.33}, "P4": {"Vzz_1e21_V_per_m2": 2.74, "asymmetry": 0.31}, "P5": {"Vzz_1e21_V_per_m2": 3.56, "asymmetry": 0.75}, "P6": {"Vzz_1e21_V_per_m2": 2.89, "asymmetry": 0.41}, "O1": {"Vzz_1e21_V_per_m2": 9.36, "asymmetry": 0.1, "isotope": "17O", "quadrupole_coupling_size_MHz": 5.79, "highest_NQR_line_MHz": 1.74}, "O2": {"Vzz_1e21_V_per_m2": 9.62, "asymmetry": 0.57, "isotope": "17O", "quadrupole_coupling_size_MHz": 5.95, "highest_NQR_line_MHz": 1.69}, "O3": {"Vzz_1e21_V_per_m2": 9.42, "asymmetry": 0.26, "isotope": "17O", "quadrupole_coupling_size_MHz": 5.83, "highest_NQR_line_MHz": 1.73}, "O4": {"Vzz_1e21_V_per_m2": 9.22, "asymmetry": 0.03, "isotope": "17O", "quadrupole_coupling_size_MHz": 5.71, "highest_NQR_line_MHz": 1.71}, "O5": {"Vzz_1e21_V_per_m2": 9.54, "asymmetry": 0.08, "isotope": "17O", "quadrupole_coupling_size_MHz": 5.9, "highest_NQR_line_MHz": 1.77}, "O6": {"Vzz_1e21_V_per_m2": 9.72, "asymmetry": 0.56, "isotope": "17O", "quadrupole_coupling_size_MHz": 6.02, "highest_NQR_line_MHz": 1.71}, "O7": {"Vzz_1e21_V_per_m2": 9.61, "asymmetry": 0.63, "isotope": "17O", "quadrupole_coupling_size_MHz": 5.95, "highest_NQR_line_MHz": 1.67}, "O8": {"Vzz_1e21_V_per_m2": 9.26, "asymmetry": 0.15, "isotope": "17O", "quadrupole_coupling_size_MHz": 5.73, "highest_NQR_line_MHz": 1.71}, "O9": {"Vzz_1e21_V_per_m2": 9.46, "asymmetry": 0.04, "isotope": "17O", "quadrupole_coupling_size_MHz": 5.86, "highest_NQR_line_MHz": 1.76}, "O10": {"Vzz_1e21_V_per_m2": 9.31, "asymmetry": 0.67, "isotope": "17O", "quadrupole_coupling_size_MHz": 5.76, "highest_NQR_line_MHz": 1.61}, "O11": {"Vzz_1e21_V_per_m2": 9.42, "asymmetry": 0.39, "isotope": "17O", "quadrupole_coupling_size_MHz": 5.83, "highest_NQR_line_MHz": 1.7}, "O12": {"Vzz_1e21_V_per_m2": 9.6, "asymmetry": 0.23, "isotope": "17O", "quadrupole_coupling_size_MHz": 5.94, "highest_NQR_line_MHz": 1.76}, "O13": {"Vzz_1e21_V_per_m2": 9.24, "asymmetry": 0.09, "isotope": "17O", "quadrupole_coupling_size_MHz": 5.72, "highest_NQR_line_MHz": 1.71}, "O14": {"Vzz_1e21_V_per_m2": 9.06, "asymmetry": 0.25, "isotope": "17O", "quadrupole_coupling_size_MHz": 5.61, "highest_NQR_line_MHz": 1.66}, "O15": {"Vzz_1e21_V_per_m2": 9.77, "asymmetry": 0.61, "isotope": "17O", "quadrupole_coupling_size_MHz": 6.05, "highest_NQR_line_MHz": 1.71}, "O16": {"Vzz_1e21_V_per_m2": 9.46, "asymmetry": 0.06, "isotope": "17O", "quadrupole_coupling_size_MHz": 5.86, "highest_NQR_line_MHz": 1.76}, "O17": {"Vzz_1e21_V_per_m2": 8.85, "asymmetry": 0.07, "isotope": "17O", "quadrupole_coupling_size_MHz": 5.48, "highest_NQR_line_MHz": 1.64}, "O18": {"Vzz_1e21_V_per_m2": 9.65, "asymmetry": 0.52, "isotope": "17O", "quadrupole_coupling_size_MHz": 5.97, "highest_NQR_line_MHz": 1.71}, "O19": {"Vzz_1e21_V_per_m2": 9.51, "asymmetry": 0.66, "isotope": "17O", "quadrupole_coupling_size_MHz": 5.89, "highest_NQR_line_MHz": 1.65}, "O20": {"Vzz_1e21_V_per_m2": 9.46, "asymmetry": 0.09, "isotope": "17O", "quadrupole_coupling_size_MHz": 5.86, "highest_NQR_line_MHz": 1.75}, "O21": {"Vzz_1e21_V_per_m2": 9.51, "asymmetry": 0.06, "isotope": "17O", "quadrupole_coupling_size_MHz": 5.89, "highest_NQR_line_MHz": 1.77}, "O22": {"Vzz_1e21_V_per_m2": 9.29, "asymmetry": 0.4, "isotope": "17O", "quadrupole_coupling_size_MHz": 5.75, "highest_NQR_line_MHz": 1.67}, "O23": {"Vzz_1e21_V_per_m2": 9.71, "asymmetry": 0.48, "isotope": "17O", "quadrupole_coupling_size_MHz": 6.01, "highest_NQR_line_MHz": 1.73}, "O24": {"Vzz_1e21_V_per_m2": 9.47, "asymmetry": 0.12, "isotope": "17O", "quadrupole_coupling_size_MHz": 5.86, "highest_NQR_line_MHz": 1.75}}}, "ground_state": {"method": "r²SCAN+U", "program": "dft", "energy_above_hull_meV_per_atom": 46, "magnetic_order": "antiferromagnetic", "kind_of_order_is_decided_in_this_method": false}, "notes_on_the_results": {"notes": ["By Löwdin's projections, Nb's d orbitals hold 2.94 electrons, and dxy + dx²−y² − (dxz + dyz)/2 − dz² is −0.03, with z along the axis of Vzz. These counts move charge from anions to cations, so they compare only between sites with like neighbours, and to about 0.03 electron. A positive imbalance makes Vzz more positive, but uneven p orbitals, which aren't counted, often outweigh it.", "The remaining notes are on the crystal's structure and ground state.", "The crystal's relaxation began in space group R3 with 36 atoms in the primitive cell, and didn't keep that symmetry.", "The magnetic order is undecided, since the lowest states are too close to rank with confidence.", "The gap depends on the order: in r²SCAN+U and on the same k-points, another state, with a net moment of 1.0 μB per formula unit, has a gap that is 0.06 eV wider.", "The electrons with a U may settle in several states, and this is the lowest that a search found in this cell."]}, "run_times": {"this_property": ["r²SCAN+U single point with electric field gradients (72 atoms, 72 k-points, spin-polarised): 11 min on 16 vCPUs (AMD EPYC).", "r²SCAN+U single point (72 atoms, 72 k-points, spin-polarised): 6.0 min on 32 vCPUs (Intel Xeon).", "Together these used 6.2 vCPU-hours."]}}